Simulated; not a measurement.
{"title": "Ge in place of Ga, by its depth in GaN(10-10)", "sort": "surface segregation", "process": "epitaxy on GaN from the vapour, or its doping, pretreatment or contamination", "equation": "Ge (deep) + Ga (shallow) → Ge (shallow) + Ga (deep)", "surface": "GaN(10-10): the unreconstructed m-plane. It is clean.", "series": [{"series": "surface segregation, as the dopant changes (its sublattice: cation sites; crystal: GaN; face: (10-10); cover: none)", "what_changes": "the dopant", "here": "Ge"}, {"series": "surface segregation, as the face changes (dopant: Ge; its sublattice: cation sites; crystal: GaN; cover: none)", "what_changes": "the face", "here": "(10-10)"}, {"series": "surface segregation, as the crystal changes (dopant: Ge; its sublattice: cation sites; face: (10-10); cover: none)", "what_changes": "the crystal", "here": "GaN"}], "method": {"slab": "The slab has 10 atomic layers, and was built at the bulk's r²SCAN+rVV10 lattice constants. Its lowest two layers are held, as is the underside's ending of H. The top's reconstruction and cover were chosen, and weren't tested against others. The dopant was relaxed from the lattice's sites, and from those with four neighbours in the lattice also with one bond stretched. No other form, such as an interstitial, was searched for. For this record DFT relaxed all but the 48 held atoms of the slab's 176 (Ga₇₉GeN₈₀H₁₆), in a periodic cell of 12.71 by 10.35 Å at 90° (1.32 nm²) that is 27.5 Å high.", "dft": "Plane-wave PAW DFT in our DFT code, with a cutoff of 510 eV (around which the plane waves fade out), a 2×2 mesh of k-points shifted from Γ by 0.5 and 0.5 of a step, Gaussian smearing of 0.02 eV and a dipole correction. Structures were converged on r²SCAN+rVV10's own forces, to 0.03 eV/Å unless a doubt says otherwise, by our optimiser, in which a learned potential only chooses the next point. Each energy is then a single point with a search for lower electronic states, magnetic ones included. The values in HSE06-D3(BJ), rev-vdW-DF2, RPBE and ωB97M-V are such single points on r²SCAN+rVV10's structures, and not those methods' own minima or saddles. RPBE has no dispersion term, so can put a state that dispersion binds, as it does a large adsorbed molecule, far too high.", "search": "Each slab was relaxed by DFT from the built lattice, with no search for rebuilt forms, so a lower form may exist.", "warnings": "The optimiser's points go through the program's interface for dynamics, which can warn of a trajectory's energy whenever the search jumps to an unrelated structure. A real change of electronic state at a given structure shows against its single point, and is then listed as a doubt."}, "known_errors": ["This sort of step missed our check against measurements. Against 6 measured segregation enthalpies on Si(001) and Ge(001), r²SCAN+rVV10 was off by 0.29 eV on average (53% of their mean size), and too low in 4. On the same structures the error was 0.30 eV (53%) in HSE06-D3(BJ), 0.26 eV (47%) in rev-vdW-DF2, 0.28 eV (51%) in RPBE. Of 9 differences over 0.3 eV between those cases, r²SCAN+rVV10 had the right sign in 8, and was off by 0.39 eV (72%) on average. The references are all one laboratory's, from growth that may not have reached equilibrium, and no compound was checked.", "On our structures, mostly of non-metals, VASP's single points repeated 133 of r²SCAN+rVV10's barriers to 0.008 eV on average (1% of their mean size), and 159 reaction energies to 0.012 eV (1%). A finer k-mesh moved such values by under 0.01 eV on average (under 1%), and by 0.17 eV at most.", "Segregation energies can depend more on the k-mesh than that average, where the dopant gives a carrier. A dopant can also give its carrier to the surface's own states, and its energy then needn't have levelled off by the deep reference's layer.", "Energies are electronic ones, extrapolated to no smearing, with no zero-point, thermal or entropy terms and no spin–orbit coupling. They hold for this slab and coverage, and the slab's size wasn't varied for this case."], "doubts": ["Some of these results are doubtful; see the notes after them."], "values": [{"quantity": "segregation energy to the top atomic layer", "definition": "The neutral slab's energy with the Ge atom there, less that with it in the sixth atomic layer, so it's negative where the shallower site is favoured. There is one Ge atom to 132 Å² of the face, so neither state is the dilute bulk's. A state whose carrier was spread out was also relaxed from the structure and moments of one in which it's trapped.", "eV": {"r²SCAN+rVV10": -1.09, "HSE06-D3(BJ)": -1.11, "rev-vdW-DF2": -0.99, "RPBE": -0.97}, "agreement": "The slab's 3 methods with dispersion agree on the sign, and span 0.12 eV, or 11% of r²SCAN+rVV10's value. RPBE, without dispersion, has the same sign as r²SCAN+rVV10."}, {"quantity": "segregation energy to the second atomic layer", "definition": "As for the value before, at this site.", "eV": {"r²SCAN+rVV10": -0.97, "HSE06-D3(BJ)": -1.03, "rev-vdW-DF2": -0.86, "RPBE": -0.87}, "agreement": "The slab's 3 methods with dispersion agree on the sign, and span 0.17 eV, or 18% of r²SCAN+rVV10's value. RPBE, without dispersion, has the same sign as r²SCAN+rVV10."}, {"quantity": "segregation energy to the third atomic layer", "definition": "As for the value before, at this site.", "eV": {"r²SCAN+rVV10": -0.22, "HSE06-D3(BJ)": -0.25, "rev-vdW-DF2": -0.2, "RPBE": -0.21}, "agreement": "The slab's 3 methods with dispersion agree on the sign, and span 0.05 eV, or 23% of r²SCAN+rVV10's value. RPBE, without dispersion, has the same sign as r²SCAN+rVV10."}, {"quantity": "segregation energy to the fourth atomic layer", "definition": "As for the value before, at this site.", "eV": {"r²SCAN+rVV10": -0.32, "HSE06-D3(BJ)": -0.34, "rev-vdW-DF2": -0.29, "RPBE": -0.29}, "agreement": "The slab's 3 methods with dispersion agree on the sign, and span 0.05 eV, or 16% of r²SCAN+rVV10's value. RPBE, without dispersion, has the same sign as r²SCAN+rVV10."}], "states": {"about": "All of these are r²SCAN+rVV10's, unless a key names another method. An atom's number is its place in the cell, and a bonded neighbour is any atom within about 1.3 times the sum of the covalent radii, which at a saddle can be a mere contact. Atoms' moments are Hirshfeld's. A slab's gap and edges are those of the whole thin slab at its k-points, surface states and underside included, so they aren't the material's own. Those points omit Γ, so they can overstate even the slab's gap, and serve only to compare states. The dipole is the whole cell's, and is positive where its positive end is on top.", "each": [{"state": "Ge in the top atomic layer", "formula": "Ga₇₉GeN₈₀H₁₆", "forms_relaxed_by_dft": 1, "bonded_neighbours_Å": {"Ge2": "N6 1.81, N23 1.95, N22 1.95"}, "bader_charges_e": {"Ge2": 1.47}, "moments_muB": {"cell": 1.0, "Ge2": 0.48, "N6": 0.17}, "gap_eV": {"r²SCAN+rVV10": 1.3, "HSE06-D3(BJ)": 1.96}, "band_edges_from_the_vacuum_eV": {"r²SCAN+rVV10": {"highest_filled": -5.26, "lowest_empty": -3.96}, "HSE06-D3(BJ)": {"highest_filled": -5.54, "lowest_empty": -3.58}}, "dipole_e_Å": 0.1, "positions_Å": "Ge2 4.77 2.62 19.48; N6 4.77 4.42 19.24; N22 3.22 1.93 18.51; N23 6.31 1.93 18.51"}, {"state": "Ge in the second atomic layer", "formula": "Ga₇₉GeN₈₀H₁₆", "forms_relaxed_by_dft": 2, "bonded_neighbours_Å": {"Ge18": "N13 1.79, N14 1.83, N22 1.91, N46 1.93"}, "bader_charges_e": {"Ge18": 2.1}, "moments_muB": {"cell": 1.0, "Ga9": 0.57}, "gap_eV": {"r²SCAN+rVV10": 0.96, "HSE06-D3(BJ)": 1.44}, "band_edges_from_the_vacuum_eV": {"r²SCAN+rVV10": {"highest_filled": -4.42, "lowest_empty": -3.45}, "HSE06-D3(BJ)": {"highest_filled": -4.5, "lowest_empty": -3.05}}, "dipole_e_Å": 0.03, "positions_Å": "N13 1.64 -0.65 19.29; N14 4.71 -0.65 19.29; Ge18 3.15 -0.07 18.52; N22 3.19 1.83 18.48; N46 3.18 -0.63 16.67"}, {"state": "Ge in the third atomic layer", "formula": "Ga₇₉GeN₈₀H₁₆", "forms_relaxed_by_dft": 2, "bonded_neighbours_Å": {"Ge34": "N38 1.87, N53 1.87, N22 1.88, N54 1.90"}, "bader_charges_e": {"Ge34": 2.05}, "moments_muB": {"cell": 1.0, "Ga1": 0.54}, "gap_eV": {"r²SCAN+rVV10": 0.85, "HSE06-D3(BJ)": 1.31}, "band_edges_from_the_vacuum_eV": {"r²SCAN+rVV10": {"highest_filled": -4.43, "lowest_empty": -3.59}, "HSE06-D3(BJ)": {"highest_filled": -4.5, "lowest_empty": -3.19}}, "dipole_e_Å": -0.14, "positions_Å": "N22 3.18 1.93 18.40; Ge34 3.16 2.58 16.64; N38 3.18 4.45 16.63; N53 1.64 1.94 15.75; N54 4.71 1.95 15.75"}, {"state": "Ge in the fourth atomic layer", "formula": "Ga₇₉GeN₈₀H₁₆", "forms_relaxed_by_dft": 2, "bonded_neighbours_Å": {"Ge50": "N46 1.86, N47 1.86, N78 1.90, N54 1.90"}, "bader_charges_e": {"Ge50": 2.07}, "moments_muB": {"cell": 1.0, "Ga10": 0.54}, "gap_eV": {"r²SCAN+rVV10": 0.71, "HSE06-D3(BJ)": 1.14}, "band_edges_from_the_vacuum_eV": {"r²SCAN+rVV10": {"highest_filled": -4.26, "lowest_empty": -3.55}, "HSE06-D3(BJ)": {"highest_filled": -4.3, "lowest_empty": -3.16}}, "dipole_e_Å": -0.19, "positions_Å": "N46 3.23 -0.64 16.60; N47 6.30 -0.64 16.60; Ge50 4.77 -0.04 15.75; N54 4.77 1.85 15.73; N78 4.77 -0.64 13.95"}, {"state": "Ge in the sixth atomic layer", "formula": "Ga₇₉GeN₈₀H₁₆", "forms_relaxed_by_dft": 3, "bonded_neighbours_Å": {"Ge82": "N78 1.87, N77 1.87, N110 1.88, N86 1.89"}, "bader_charges_e": {"Ge82": 2.07}, "moments_muB": {"cell": 1.0, "Ga10": 0.51}, "gap_eV": {"r²SCAN+rVV10": 0.58, "HSE06-D3(BJ)": 0.97}, "band_edges_from_the_vacuum_eV": {"r²SCAN+rVV10": {"highest_filled": -4.22, "lowest_empty": -3.65}, "HSE06-D3(BJ)": {"highest_filled": -4.23, "lowest_empty": -3.26}}, "dipole_e_Å": -0.46, "positions_Å": "N77 1.64 -0.64 13.86; N78 4.71 -0.64 13.86; Ge82 3.18 -0.03 12.99; N86 3.18 1.86 12.97; N110 3.18 -0.64 11.20"}]}, "notes_on_the_results": {"doubts": ["In the deep reference an unpaired carrier is trapped on Ga10, 7.2 Å from the dopant. So that is no neutral dopant in the bulk, and each value depends on the reference's depth, through the two charges' attraction."]}, "run_times": ["r²SCAN+rVV10 relaxation in our DFT code, with the learned potential PET-MAD choosing the steps, 10 runs (176 atoms): 316 to 1,428 s each on 32 vCPUs (AMD EPYC, AMD EPYC 9755, Intel Xeon).", "r²SCAN+rVV10 single point in our DFT code, with a search for lower electronic states, 10 runs (176 atoms): 285 to 630 s each on 32 vCPUs (AMD EPYC 9755, Intel Xeon).", "rev-vdW-DF2 single point in our DFT code, with a search for lower electronic states, 5 runs (176 atoms): 171 to 692 s each on 32 vCPUs (AMD EPYC, Intel Xeon).", "RPBE single point in our DFT code, with a search for lower electronic states, 5 runs (176 atoms): 217 to 424 s each on 32 vCPUs (AMD EPYC, AMD EPYC 9755, Intel Xeon).", "HSE06-D3(BJ) single point in our DFT code, with a search for lower electronic states, 5 runs (176 atoms): 712 to 1,072 s each on 60 vCPUs (AMD EPYC).", "ωB97M-V single point in our DFT code, with a search for lower electronic states (176 atoms): 3,822 s on 60 vCPUs (AMD EPYC)."]}